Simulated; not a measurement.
{"series": "A surface atom desorbs with its end groups (the surface: bare GaAs(110); the earlier steps: 1 × X₂ on one Ga; what leaves with it: X; the atom: Ga)", "what_changes": "the halogen X", "about": "These values are gathered from the members' own records, and the series may have further members that aren't given here. A pair of members is compared in the methods that have both. The methods disagree on it if two put it in opposite orders, each by more than any stated margin, and it's otherwise too close to tell if one is within that margin. Signs are counted likewise. A percentage is null where the mean size is within the margin. Agreement between methods doesn't show that they're right.", "quantities": [{"quantity": "the largest rise on the whole way from the reactants to the products, any desorption included, in eV", "methods_and_checks": ["Plane-wave PAW DFT on slabs in VASP 6.6.1, with no zero-point terms. A learned potential proposed the structures, r²SCAN+rVV10 converged them, and any other method is a single point on those. This sort of step hasn't been checked against measurements. Where 17 saddles from the same search were set against experiments, mostly for small molecules on silicon and metals, r²SCAN+rVV10's energy from the gas was off by 0.38 eV on average (70% of their mean size), and too low in 16. These checks, and any counts of repeated searches, are from calculations in our DFT code, another code. The quickest 26 of 28 steps that were searched afresh in both codes had the same sort of outcome, though in one a search found only a part of the path. Their r²SCAN+rVV10 barriers and other energies differed by a mean 0.018 eV (under 2%), and by at most 0.05 eV but for two reaction energies (0.13 and 0.28 eV), whose searches probably found different products. The other 2 weren't compared. RPBE has no dispersion term, so can put a state that dispersion binds, as it does a large adsorbed molecule, far too high. The methods' agreement is therefore also counted without it."], "members": [{"member": "F", "note": "Its own record lists a doubt.", "r²SCAN+rVV10": 2.6, "HSE06-D3(BJ)": 2.71, "rev-vdW-DF2": 2.12, "RPBE": 2.05}, {"member": "Cl", "note": "Its own record lists a doubt.", "r²SCAN+rVV10": 2.73, "HSE06-D3(BJ)": 2.9, "rev-vdW-DF2": 2.11, "RPBE": 2.0}, {"member": "Br", "note": "Its own record lists a doubt.", "r²SCAN+rVV10": 2.73, "HSE06-D3(BJ)": 2.94, "rev-vdW-DF2": 2.07, "RPBE": 1.95}], "agreement": {"margin": 0.03, "all methods but RPBE": {"on_each_member's_sign": {"agree": 3, "disagree": 0}, "on_each_pair's_order": {"agree": 0, "disagree": 2, "too_close_to_tell": 1}}, "all methods": {"on_each_member's_sign": {"agree": 3, "disagree": 0}, "on_each_pair's_order": {"agree": 0, "disagree": 3}}, "HSE06-D3(BJ) against r²SCAN+rVV10": {"on_each_member's_sign": {"agree": 3, "disagree": 0}, "on_each_pair's_order": {"agree": 2, "disagree": 0, "too_close_to_tell": 1}, "mean_difference": 0.163, "mean_absolute_difference_as_percent_of_the_mean_size": 6.1, "mean_absolute_difference_in_changes_between_members_as_percent_of_their_mean_size": 76.9}, "rev-vdW-DF2 against r²SCAN+rVV10": {"on_each_member's_sign": {"agree": 3, "disagree": 0}, "on_each_pair's_order": {"agree": 0, "disagree": 1, "too_close_to_tell": 2}, "mean_difference": -0.587, "mean_absolute_difference_as_percent_of_the_mean_size": 21.8, "mean_absolute_difference_in_changes_between_members_as_percent_of_their_mean_size": 138.5}, "RPBE against r²SCAN+rVV10": {"on_each_member's_sign": {"agree": 3, "disagree": 0}, "on_each_pair's_order": {"agree": 0, "disagree": 2, "too_close_to_tell": 1}, "mean_difference": -0.687, "mean_absolute_difference_as_percent_of_the_mean_size": 25.6, "mean_absolute_difference_in_changes_between_members_as_percent_of_their_mean_size": 176.9}}}, {"quantity": "the reaction energy, in eV", "methods_and_checks": ["Plane-wave PAW DFT on slabs in VASP 6.6.1, with no zero-point terms. A learned potential proposed the structures, r²SCAN+rVV10 converged them, and any other method is a single point on those. This sort of step hasn't been checked against measurements. Where 17 saddles from the same search were set against experiments, mostly for small molecules on silicon and metals, r²SCAN+rVV10's energy from the gas was off by 0.38 eV on average (70% of their mean size), and too low in 16. These checks, and any counts of repeated searches, are from calculations in our DFT code, another code. The quickest 26 of 28 steps that were searched afresh in both codes had the same sort of outcome, though in one a search found only a part of the path. Their r²SCAN+rVV10 barriers and other energies differed by a mean 0.018 eV (under 2%), and by at most 0.05 eV but for two reaction energies (0.13 and 0.28 eV), whose searches probably found different products. The other 2 weren't compared. RPBE has no dispersion term, so can put a state that dispersion binds, as it does a large adsorbed molecule, far too high. The methods' agreement is therefore also counted without it."], "members": [{"member": "F", "note": "Its own record lists a doubt.", "r²SCAN+rVV10": 2.6, "HSE06-D3(BJ)": 2.7, "rev-vdW-DF2": 1.87, "RPBE": 1.34}, {"member": "Cl", "note": "Its own record lists a doubt.", "r²SCAN+rVV10": 2.73, "HSE06-D3(BJ)": 2.9, "rev-vdW-DF2": 2.03, "RPBE": 1.35}, {"member": "Br", "note": "Its own record lists a doubt.", "r²SCAN+rVV10": 2.73, "HSE06-D3(BJ)": 2.94, "rev-vdW-DF2": 2.03, "RPBE": 1.3}], "agreement": {"margin": 0.03, "all methods but RPBE": {"on_each_member's_sign": {"agree": 3, "disagree": 0}, "on_each_pair's_order": {"agree": 2, "disagree": 0, "too_close_to_tell": 1}}, "all methods": {"on_each_member's_sign": {"agree": 3, "disagree": 0}, "on_each_pair's_order": {"agree": 0, "disagree": 2, "too_close_to_tell": 1}}, "HSE06-D3(BJ) against r²SCAN+rVV10": {"on_each_member's_sign": {"agree": 3, "disagree": 0}, "on_each_pair's_order": {"agree": 2, "disagree": 0, "too_close_to_tell": 1}, "mean_difference": 0.16, "mean_absolute_difference_as_percent_of_the_mean_size": 6.0, "mean_absolute_difference_in_changes_between_members_as_percent_of_their_mean_size": 84.6}, "rev-vdW-DF2 against r²SCAN+rVV10": {"on_each_member's_sign": {"agree": 3, "disagree": 0}, "on_each_pair's_order": {"agree": 2, "disagree": 0, "too_close_to_tell": 1}, "mean_difference": -0.71, "mean_absolute_difference_as_percent_of_the_mean_size": 26.4, "mean_absolute_difference_in_changes_between_members_as_percent_of_their_mean_size": 23.1}, "RPBE against r²SCAN+rVV10": {"on_each_member's_sign": {"agree": 3, "disagree": 0}, "on_each_pair's_order": {"agree": 0, "disagree": 1, "too_close_to_tell": 2}, "mean_difference": -1.36, "mean_absolute_difference_as_percent_of_the_mean_size": 50.5, "mean_absolute_difference_in_changes_between_members_as_percent_of_their_mean_size": 130.8}}}]}